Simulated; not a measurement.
{"formula": "Ge3As2P", "space_group": "C2/m", "property": "spin–orbit splittings at the band edges", "method": {"name": "r²SCAN with spin–orbit coupling", "program": "dft", "known_error": "In our tests on 11 semiconductors with no atom heavier than tellurium, r²SCAN's split-off energies were typically 5% under the measured ones (in Carrier and Wei, arXiv:cond-mat/0403409), while its gaps are usually too narrow, and its spin splittings have had only one test against measurement (Sakano et al., arXiv:1205.3005)."}, "notes": ["The bands, and so the gap, were made self-consistent with spin–orbit coupling, with no atom moved.", "The crystal has an inversion, which with time reversal keeps every level twofold, so no band's spins are split.", "Coordinates of k are in the reciprocal axes of the conventional cell."], "caution": "The crystal's structure or ground state is in some doubt; see the notes after the results.", "structure": {"cell": {"a": 15.874, "b": 3.732, "c": 9.545, "beta": 103.49}, "sites": [["Ge", "4i", 0.0688, 0, 0.0904], ["Ge", "4i", 0.2543, 0, 0.7103], ["Ge", "4i", 0.372, 0, 0.5839], ["As", "4i", 0.3417, 0, 0.9576], ["As", "4i", 0.3476, 0, 0.3211], ["P", "4i", 0.0402, 0, 0.3234]], "relaxed_in": "r²SCAN+rVV10", "starting_structure": "a calculated one from the Open Quantum Materials Database"}, "values": {"r²SCAN_gap_without_the_coupling_eV": 0.77, "r²SCAN_gap_with_the_coupling_eV": 0.77, "valence_top_at": "near k = (1.01, 0.04, −0.49)", "conduction_bottom_at": "zone-boundary point k = (1, 0, −0.5)", "valence_spin_splitting_meV": 0, "valence_spin_splitting_coefficient_α_eV_Å": 0, "conduction_spin_splitting_meV": 0, "conduction_spin_splitting_coefficient_α_eV_Å": 0}, "ground_state": {"method": "r²SCAN+rVV10", "program": "dft", "energy_above_hull_meV_per_atom": 5, "magnetic_order": "none"}, "notes_on_the_results": {"notes": ["Without the coupling, neither edge is a threefold level that lies clear of the other bands, so no split-off energy is given.", "The remaining notes are on the crystal's structure and ground state.", "At its size, the gap in r²SCAN+rVV10 is typically 20 to 40% too narrow, by our tests, and can be under half the real one."]}, "run_times": {"this_property": ["r²SCAN single point, 2 runs (12 atoms): 9 s (36 k-points) and 17 s (144 k-points) on 4 vCPUs (AMD EPYC).", "r²SCAN single point with band energies (12 atoms, 96 k-points, bands at 140 k-points): 12 s on 16 vCPUs (AMD EPYC).", "r²SCAN single point with band energies, 4 runs (12 atoms, 96 k-points): from 16 s (bands at 15 k-points) to 25 s (bands at 32 k-points) on 4 vCPUs (AMD EPYC), summing to 82 s.", "r²SCAN+SOC single point with band energies (12 atoms, 60 k-points, with a search for the band edges over many further k-points): 15 s on 16 vCPUs (AMD EPYC).", "Together these used 14 vCPU-minutes."]}}